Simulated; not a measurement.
{"formula": "TiMn5Al4", "space_group": "P4/mmm", "property": "relaxed structure and formation energy", "method": {"name": "r²SCAN", "program": "dft", "known_error": "On magnetic metals in our tests, it missed measured formation enthalpies by 0.08 eV per atom and volumes by 2% on average. Its competing phases and elements may have used any of our builds. Put on one zero, their energies agreed within 0.13 meV per atom in nine of ten, but about one magnetic run in fifty ended in another state."}, "notes": ["A learned potential took the relaxation's first steps, and DFT finished it. No distortion of lower symmetry was looked for, except any that an order of spins or orbitals brings, so the crystal may be unstable against one.", "The hull is built from a list of measured and predicted phases of these elements, in the same method. Most of those were relaxed by a learned potential and then loosely by DFT, which in a few left the potential's cell as it was.", "In our tests the cohesive energies of 22 transition metals missed by 0.4 eV per atom on average, and a compound carries its elements' errors in proportion.", "The states at the Fermi level are averaged over about 0.1 eV.", "A label such as Mn1 counts that element's sites, in the structure's order.", "The formation energy is relative to ω-Ti (lower in r²SCAN than its usual form), antiferromagnetic δ-Mn (lower in r²SCAN than its usual form) and fcc Al.", "Our list of phases has no other structure of this formula, so none was compared.", "r²SCAN can give a metal moments that are too large, or that the real one lacks, and can choose the wrong order.", "r²SCAN's large moments on Mn made several metals' volumes over 5% too large in our tests."], "structure": {"cell": {"a": 3.086, "c": 14.836}, "sites": [["Ti", "1a", 0, 0, 0], ["Mn", "1d", 0.5, 0.5, 0.5], ["Mn", "2h", 0.5, 0.5, 0.1007], ["Mn", "2h", 0.5, 0.5, 0.3015], ["Al", "2g", 0, 0, 0.1993], ["Al", "2g", 0, 0, 0.4007]], "relaxed_in": "r²SCAN", "before_relaxation": {"source": "a calculated one from the Alexandria database", "space_group": "P4/mmm", "cell": {"a": 2.992, "c": 14.461}, "sites": [["Ti", "1a", 0, 0, 0], ["Mn", "1d", 0.5, 0.5, 0.5], ["Mn", "2h", 0.5, 0.5, 0.1002], ["Mn", "2h", 0.5, 0.5, 0.3018], ["Al", "2g", 0, 0, 0.1995], ["Al", "2g", 0, 0, 0.4019]]}}, "values": {"formation_energy_eV_per_atom": -0.27, "energy_above_hull_meV_per_atom": 53, "cohesive_energy_eV_per_atom": 3.79, "band_gap_eV": 0.0, "states_at_fermi_level_per_eV_per_atom": 0.51, "unenhanced_sommerfeld_coefficient_mJ_per_K2_per_mol_of_atoms": 1.2, "density_g_per_cm3": 5.06, "volume_Å3_per_atom": 14.13, "magnetic_order": "ferrimagnetic", "kind_of_order_is_decided_in_this_method": true, "net_moment_μB_per_formula_unit": 14.36, "dimensions_of_bonding": 3, "is_polar": false, "nearest_neighbours_Å": {"Mn–Al": 2.63, "Ti–Mn": 2.64}, "neighbours": {"Ti": "8 Mn at 2.64 Å, 2 Al at 2.96 Å and 4 Ti at 3.09 Å", "Mn1": "8 Al at 2.63 Å and 6 Mn (2 at 2.95 and 4 at 3.09 Å)", "Mn2": "4 Al at 2.63 Å, 4 Ti at 2.64 Å and 6 Mn (1 at 2.98, 1 at 2.99 and 4 at 3.09 Å)", "Mn3": "8 Al (4 at 2.63 and 4 at 2.66 Å) and 6 Mn (1 at 2.95, 1 at 2.98 and 4 at 3.09 Å)", "Al1": "8 Mn (4 at 2.63 and 4 at 2.66 Å), 1 Ti at 2.96 Å and 5 Al (1 at 2.99 and 4 at 3.09 Å)", "Al2": "8 Mn at 2.63 Å and 6 Al (1 at 2.95, 1 at 2.99 and 4 at 3.09 Å)"}, "lowest_mixture_of_other_formulas": [{"formula": "Ti3Mn8Al5", "space_group": "I4/mmm", "share_of_atoms": 0.533, "formation_energy_eV_per_atom": -0.321, "structure_is_from": "our own calculations"}, {"formula": "MnAl", "space_group": "P4/mmm", "share_of_atoms": 0.467, "formation_energy_eV_per_atom": -0.324, "structure_is_from": "the Materials Project"}], "energy_above_that_mixture_meV_per_atom": 53}, "run_times": {"relaxation_and_ground_state": ["The learned potential PET-OMat, first guess at the structure, which DFT may not use (10 atoms): 7 s on 4 vCPUs (Intel Xeon).", "r²SCAN single point, 2 runs (10 atoms, spin-polarised): 16 s (64 k-points) and 26 s (324 k-points, light settings) on 4 vCPUs (AMD EPYC).", "r²SCAN relaxation, 5 runs (spin-polarised): from 14 s (10 atoms, 288 k-points, 7 steps) to 40 s (20 atoms, 144 k-points, 10 steps) on 16 vCPUs (AMD EPYC), summing to 2.2 min.", "r²SCAN single point, 8 runs (10 atoms, spin-polarised, light settings): from 12 s (324 k-points) to 20 s (512 k-points) on 4 vCPUs (AMD EPYC), summing to 2.0 min.", "r²SCAN single point, 25 runs (spin-polarised): from 9 s (20 atoms, 196 k-points, light settings) to 54 s (40 atoms, 128 k-points, light settings) on 16 vCPUs, summing to 7.1 min.", "r²SCAN single point with band energies (10 atoms, 676 k-points, bands at 162 k-points, spin-polarised): 16 s on 16 vCPUs (AMD EPYC).", "Together these used 2.7 vCPU-hours."]}}